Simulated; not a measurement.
{"formula": "Mo2Se3S", "space_group": "P3m1", "property": "spin–orbit splittings at the band edges", "method": {"name": "r²SCAN with spin–orbit coupling", "program": "dft", "known_error": "In our tests on 11 semiconductors with no atom heavier than tellurium, r²SCAN's split-off energies were typically 5% under the measured ones (in Carrier and Wei, arXiv:cond-mat/0403409), while its gaps are usually too narrow, and its spin splittings have had only one test against measurement (Sakano et al., arXiv:1205.3005)."}, "notes": ["The bands, and so the gap, were made self-consistent with spin–orbit coupling, with no atom moved."], "caution": "The crystal's structure or ground state is in some doubt; see the notes after the results.", "structure": {"cell": {"a": 3.271, "c": 12.923}, "sites": [["Mo", "1a", 0, 0, 0], ["Mo", "1b", "1/3", "2/3", 0.4902], ["Se", "1a", 0, 0, 0.361], ["Se", "1a", 0, 0, 0.6193], ["Se", "1b", "1/3", "2/3", 0.8699], ["S", "1b", "1/3", "2/3", 0.117]], "relaxed_in": "r²SCAN+rVV10", "starting_structure": "a calculated one from the Open Quantum Materials Database"}, "values": {"r²SCAN_gap_without_the_coupling_eV": 0.86, "r²SCAN_gap_with_the_coupling_eV": 0.84, "valence_top_at": "Γ", "conduction_bottom_at": "K", "valence_spin_splitting_meV": 0, "valence_spin_splitting_coefficient_α_eV_Å": "under 0.05", "conduction_spin_splitting_meV": 13}, "ground_state": {"method": "r²SCAN+rVV10", "program": "dft", "energy_above_hull_meV_per_atom": 7, "magnetic_order": "none"}, "notes_on_the_results": {"notes": ["Without the coupling, neither edge is a threefold level that lies clear of the other bands, so no split-off energy is given.", "Spins at the valence edge: the band's two branches lie within 1 meV of each other. Near Γ they have no splitting that is linear in k, or one with a coefficient under 0.05 eV Å.", "Spins at the conduction edge: the band's two branches lie 13 meV apart, with their spins along [0 0 1]. The edge is a valley away from the k-points at which time reversal makes them meet, so it has no linear coefficient.", "The remaining notes are on the crystal's structure and ground state.", "At its size, the gap in r²SCAN+rVV10 is typically 20 to 40% too narrow, by our tests, and can be under half the real one."]}, "run_times": {"this_property": ["r²SCAN single point, 2 runs (6 atoms): 4 s (98 k-points) and 7 s (432 k-points) on 4 vCPUs (AMD EPYC).", "r²SCAN single point with band energies, 2 runs (6 atoms, 225 k-points): 5 s (bands at 12 k-points) and 13 s (bands at 123 k-points) on 4 vCPUs (AMD EPYC).", "r²SCAN+SOC single point with band energies (6 atoms, 144 k-points, with a search for the band edges over many further k-points): 14 s on 16 vCPUs (AMD EPYC).", "Together these used 5.7 vCPU-minutes."]}}